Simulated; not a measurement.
{"material": "amorphous AlTaO₄ on monolayer WS₂", "family": "amorphous insulators on monolayer channels", "design": {"channel": "WS2", "host": "Ta", "guest": "Al", "share": 0.5, "nitrogen": 0}, "what": "one periodic stack of amorphous AlTaO₄ and monolayer WS₂, with two interfaces", "formula": "Al20Ta20W12H8O84S24", "method": "A stack is periodic, with one perfect trigonal prismatic sheet of 12 formula units between the two faces of a film of the insulator. The film was melted and quenched alone by the learned potential PET-MAD, with every mass set to 25 u, and four hydrogens on each face, which extra anions balance (two H₂O in an oxide). Restraints kept it within 21 Å, the anions apart, and each hydrogen on an anion near its face. That potential, with D3's dispersion, laid the sheet on the film and set the stack's height. Then r²SCAN+rVV10 relaxed its atoms for up to about eight steps at Γ, and r²SCAN at one other k-point lined up the sheet and the film's middle by the potentials at their atoms. The insulator's edges are medians over 6 cells of the glass alone, which PET-MAD quenched and r²SCAN relaxed. They are from PBE0 with 1/ε∞ of exact exchange, in one snapshot of PET-MAD's zero-point and 300 K vibrations. The sheet is cut from the 2H crystal, as r²SCAN+rVV10 relaxes that. Its edges are the free sheet's in HSE06, each moved as spin–orbit coupling moves r²SCAN's. The code is our DFT code, but for the crystal, the spin–orbit shifts and the glass's ε∞, which are VASP's.", "check_against_measurements": {"summary": "This method failed its check, against 20 barriers for holes by photoemission on MoS₂ and WS₂ of one or more layers. A change of insulator was 1.31 eV off (root mean square), where 0.5 was allowed and predicting no change gives 1.28. The values were 1.0 eV off, and the worst, one each of TiO₂ and ZnO, 2.5 eV. Three changes of channel on silica were 0.95 eV off, against 0.57. Six conduction edges by internal photoemission were from 0.4 eV too low to 1.4 eV too high. These figures are from before hydrogen was tethered to the anions in the melt. The channel's gap, which the barrier for electrons subtracts, is unchecked, as are the density, the permittivity and the bonds.", "properties": {}}, "caveats": ["The barriers rest on the dipoles of the film's faces, which the potential and the assumed amount of hydrogen set, and the standard errors leave that out. The potential feels no long-range field, and nothing keeps a film unpolarised. So a stack's barriers are for the film's middle, between faces whose own can differ by 2 eV. An insulator that is grown on a sheet may meet it quite differently, and its screening of the sheet's gap isn't included.", "A stack has a gap if r²SCAN gives it over 0.3 eV at its one k-point. The others are averaged in, and the mean is unsound if they are the majority.", "By our own rule, a cell is partly crystallised if its cations' strongest Bragg peak is over half a perfect crystal's. Glassy ones have 0.15 to 0.4 of it, and some lie between.", "The hybrid's gaps of these glasses can miss those of real films by about 2 eV either way. Silica's is 9.9 eV against a measured 8.9 (Afanas'ev and Stesmans, 2000).", "The quick quench leaves defects in some films, such as molecules of water, or silicon with under four anions."], "against_photoemission": "This very pair wasn't compared. In the check's Al₂O₃ on monolayer WS₂, the barrier for holes is 0.32 eV above one group's measured value. This design may miss by another amount.", "this_stack": {"electron_barrier_ev": 0.86, "hole_barrier_ev": 3.411, "r2scan_gap_at_one_k_point_ev": 2.241}, "mean_of_all_stacks": {"electron_barrier_ev": 1.162, "hole_barrier_ev": 3.11, "percent_with_a_gap": 100.0}, "partly_crystallised": false, "strongest_bragg_peak_of_the_cations": 0.218, "closest_pair_across_without_hydrogen": {"atoms": "S–O", "angstrom": 2.84}, "hydrogens_on_no_anion": 0, "oxygens_with_two_or_more_hydrogens": 2, "quench_ps": 14.7, "structure_from_learned_potential": {"lattice_angstrom": [[10.97, 0.0, 0.0], [-5.485, 9.5, 0.0], [0.0, 0.0, 26.098]], "sites_fractional": [["W", 0.1523, 0.6656, 0.0625], ["S", 0.8181, 0.3306, 0.0037], ["S", 0.8196, 0.331, 0.123], ["W", 0.3191, 0.998, 0.0631], ["S", 0.9845, 0.6639, 0.0031], ["S", 0.986, 0.6651, 0.1227], ["W", 0.1522, 0.1645, 0.0627], ["S", 0.8178, 0.8298, 0.0035], ["S", 0.8194, 0.8315, 0.1229], ["W", 0.319, 0.498, 0.0629], ["S", 0.9848, 0.164, 0.0028], ["S", 0.9855, 0.1642, 0.1222], ["W", 0.4853, 0.8315, 0.0639], ["S", 0.1519, 0.498, 0.003], ["S", 0.1523, 0.4995, 0.1217], ["W", 0.4853, 0.3309, 0.063], ["S", 0.1525, 0.9977, 0.0032], ["S", 0.1521, 0.9987, 0.1229], ["W", 0.6521, 0.6645, 0.0633], ["S", 0.3193, 0.3316, 0.0028], ["S", 0.3185, 0.3312, 0.1224], ["W", 0.8185, 0.9972, 0.063], ["S", 0.4857, 0.6659, 0.0038], ["S", 0.4855, 0.6642, 0.1228], ["W", 0.6519, 0.1637, 0.0633], ["S", 0.3199, 0.8319, 0.0031], ["S", 0.3177, 0.8312, 0.1232], ["W", 0.8191, 0.4977, 0.0633], ["S", 0.4865, 0.1647, 0.0032], ["S", 0.4858, 0.1651, 0.1229], ["W", 0.9858, 0.8313, 0.0629], ["S", 0.6527, 0.4981, 0.0039], ["S", 0.6518, 0.4975, 0.123], ["W", 0.9855, 0.3308, 0.0628], ["S", 0.6513, 0.9962, 0.0041], ["S", 0.6536, 0.9987, 0.1235], ["Ta", 0.2251, 0.078, 0.3069], ["O", 0.9618, 0.3687, 0.895], ["O", 0.4898, 0.0449, 0.4961], ["Ta", 0.0922, 0.1677, 0.4117], ["O", 0.4136, 0.6657, 0.7245], ["O", 0.1176, 0.1333, 0.2717], ["O", 0.9845, 0.3035, 0.6082], ["O", 0.6445, 0.1628, 0.5933], ["Ta", 0.6115, 0.4832, 0.861], ["Al", 0.1504, 0.326, 0.5934], ["O", 0.7394, 0.5363, 0.5213], ["Al", 0.3349, 0.045, 0.6921], ["O", 0.1955, 0.9035, 0.2815], ["O", 0.6992, 0.1253, 0.9055], ["O", 0.1265, 0.3409, 0.2188], ["Ta", 0.5734, 0.3442, 0.3507], ["O", 0.2415, 0.0141, 0.8745], ["Ta", 0.7694, 0.2772, 0.8688], ["O", 0.1706, 0.1769, 0.5819], ["O", 0.2558, 0.6025, 0.6413], ["O", 0.7635, 0.7145, 0.6023], ["Al", 0.4412, 0.6063, 0.861], ["Ta", 0.9794, 0.3058, 0.7423], ["Ta", 0.3861, 0.7851, 0.7773], ["O", 0.2929, 0.3833, 0.6366], ["O", 0.0293, 0.5977, 0.4713], ["O", 0.8317, 0.0393, 0.5598], ["Ta", 0.753, 0.9412, 0.7227], ["O", 0.5345, 0.4756, 0.3219], ["Ta", 0.4597, 0.9998, 0.5691], ["Al", 0.5793, 0.3708, 0.6676], ["Ta", 0.6978, 0.8354, 0.5832], ["Al", 0.8928, 0.3648, 0.3408], ["O", 0.212, 0.6411, 0.7947], ["O", 0.0577, 0.8042, 0.8031], ["O", 0.4334, 0.0925, 0.7485], ["O", 0.4125, 0.2087, 0.3027], ["O", 0.4829, 0.1558, 0.3909], ["Ta", 0.9662, 0.4118, 0.4496], ["O", 0.2247, 0.4335, 0.54], ["O", 0.3885, 0.9656, 0.6436], ["Al", 0.1118, 0.1088, 0.7387], ["O", 0.4459, 0.2976, 0.8595], ["O", 0.4812, 0.5259, 0.8109], ["O", 0.9252, 0.5099, 0.8205], ["O", 0.7339, 0.798, 0.5141], ["O", 0.1394, 0.6915, 0.8873], ["O", 0.6204, 0.6992, 0.4227], ["O", 0.0424, 0.6807, 0.6376], ["O", 0.7573, 0.9245, 0.653], ["O", 0.8193, 0.3134, 0.4051], ["Al", 0.0599, 0.7705, 0.4685], ["Ta", 0.8227, 0.201, 0.5696], ["Al", 0.5923, 0.5789, 0.758], ["Al", 0.9111, 0.5509, 0.6786], ["O", 0.8066, 0.6761, 0.855], ["O", 0.4078, 0.5456, 0.2341], ["O", 0.0113, 0.1875, 0.3545], ["O", 0.6592, 0.3056, 0.7128], ["O", 0.4038, 0.6372, 0.3467], ["O", 0.5227, 0.6822, 0.6151], ["Al", 0.8982, 0.8851, 0.4839], ["O", 0.2716, 0.3575, 0.4022], ["O", 0.2768, 0.821, 0.5672], ["O", 0.2437, 0.8099, 0.7133], ["O", 0.0837, 0.378, 0.8016], ["O", 0.7961, 0.1489, 0.7121], ["Ta", 0.4089, 0.5664, 0.6643], ["Al", 0.7048, 0.5379, 0.5858], ["Ta", 0.6403, 0.1609, 0.7534], ["O", 0.8138, 0.2329, 0.7974], ["O", 0.6414, 0.4468, 0.4145], ["O", 0.2316, 0.2079, 0.4792], ["Al", 0.4779, 0.7159, 0.406], ["Al", 0.3558, 0.2549, 0.6056], ["Ta", 0.3699, 0.1271, 0.8227], ["O", 0.5525, 0.8957, 0.5679], ["O", 0.9231, 0.6654, 0.7289], ["O", 0.9636, 0.9391, 0.8986], ["O", 0.4009, 0.2128, 0.6655], ["O", 0.8556, 0.3062, 0.5109], ["Al", 0.4127, 0.5226, 0.2995], ["O", 0.9397, 0.0308, 0.4485], ["O", 0.9367, 0.3101, 0.2866], ["O", 0.6926, 0.512, 0.7884], ["O", 0.5859, 0.1927, 0.8216], ["O", 0.0645, 0.477, 0.3773], ["O", 0.0644, 0.9131, 0.5112], ["O", 0.5794, 0.9514, 0.7478], ["O", 0.9291, 0.0115, 0.7535], ["O", 0.7397, 0.3813, 0.3227], ["Al", 0.2354, 0.4906, 0.3721], ["O", 0.2313, 0.4096, 0.311], ["O", 0.4885, 0.8814, 0.4083], ["O", 0.5491, 0.577, 0.904], ["O", 0.15, 0.9843, 0.7067], ["O", 0.1, 0.251, 0.7125], ["O", 0.7603, 0.4791, 0.6408], ["Ta", 0.4195, 0.9938, 0.4304], ["Al", 0.1968, 0.0868, 0.5299], ["O", 0.1675, 0.0616, 0.375], ["O", 0.2261, 0.8794, 0.4385], ["Ta", 0.2328, 0.7564, 0.6361], ["O", 0.4779, 0.7641, 0.8328], ["O", 0.2664, 0.5182, 0.8847], ["Al", 0.0697, 0.268, 0.289], ["O", 0.9788, 0.4488, 0.7058], ["O", 0.5288, 0.4948, 0.6984], ["Al", 0.8829, 0.6373, 0.7988], ["O", 0.4878, 0.4941, 0.492], ["O", 0.3532, 0.1148, 0.5625], ["O", 0.7056, 0.4011, 0.8954], ["O", 0.3435, 0.915, 0.8155], ["O", 0.3189, 0.5849, 0.4388], ["O", 0.6874, 0.7593, 0.7461], ["O", 0.5302, 0.403, 0.6015], ["O", 0.8882, 0.7402, 0.4482], ["Ta", 0.0847, 0.52, 0.8512], ["Ta", 0.6796, 0.5906, 0.4614], ["Ta", 0.2994, 0.4207, 0.4775], ["O", 0.2423, 0.1564, 0.7856], ["Al", 0.0923, 0.8158, 0.7364], ["O", 0.0722, 0.3203, 0.4561], ["Al", 0.184, 0.8414, 0.8523], ["H", 0.4851, 0.582, 0.2106], ["H", 0.2532, 0.8682, 0.2681], ["H", 0.0753, 0.3899, 0.2126], ["H", 0.2278, 0.4136, 0.2184], ["H", 0.9262, 0.0014, 0.8941], ["H", 0.8539, 0.7617, 0.8758], ["H", 0.0629, 0.9923, 0.8893], ["H", 0.241, 0.4348, 0.9046]]}, "structure_after_r2scan": {"lattice_angstrom": [[10.97, 0.0, 0.0], [-5.485, 9.5, 0.0], [0.0, 0.0, 26.098]], "sites_fractional": [["W", 0.131, 0.667, 0.0617], ["S", 0.7976, 0.3319, 0.0026], ["S", 0.7983, 0.3319, 0.1226], ["W", 0.2981, 0.9996, 0.062], ["S", 0.9637, 0.6653, 0.0016], ["S", 0.9651, 0.6668, 0.1222], ["W", 0.1308, 0.1656, 0.0617], ["S", 0.7968, 0.8316, 0.0018], ["S", 0.7978, 0.8321, 0.1222], ["W", 0.298, 0.4992, 0.0619], ["S", 0.9634, 0.165, 0.0015], ["S", 0.964, 0.1646, 0.1219], ["W", 0.464, 0.8326, 0.0627], ["S", 0.1309, 0.4994, 0.0021], ["S", 0.1312, 0.5007, 0.1214], ["W", 0.4648, 0.3321, 0.0618], ["S", 0.1316, 0.9989, 0.0018], ["S", 0.1309, 0.9995, 0.122], ["W", 0.6312, 0.6656, 0.062], ["S", 0.2981, 0.3327, 0.0013], ["S", 0.2981, 0.3318, 0.1216], ["W", 0.7971, 0.9984, 0.062], ["S", 0.4646, 0.6671, 0.0022], ["S", 0.4645, 0.6656, 0.1219], ["W", 0.6311, 0.1652, 0.0624], ["S", 0.2986, 0.8334, 0.0018], ["S", 0.2969, 0.8329, 0.1224], ["W", 0.7985, 0.499, 0.0626], ["S", 0.4654, 0.1655, 0.0016], ["S", 0.4644, 0.166, 0.1223], ["W", 0.9643, 0.8324, 0.0618], ["S", 0.6329, 0.499, 0.0027], ["S", 0.6308, 0.4986, 0.1224], ["W", 0.9642, 0.3317, 0.062], ["S", 0.6294, 0.9974, 0.0027], ["S", 0.6314, 0.9989, 0.1227], ["Ta", 0.229, 0.0758, 0.3072], ["O", 0.9684, 0.3633, 0.8938], ["O", 0.4957, 0.0426, 0.4971], ["Ta", 0.1001, 0.1689, 0.4123], ["O", 0.4247, 0.669, 0.7235], ["O", 0.1243, 0.1363, 0.2735], ["O", 0.9893, 0.3036, 0.6099], ["O", 0.6491, 0.1632, 0.5948], ["Ta", 0.6201, 0.483, 0.8606], ["Al", 0.1553, 0.3255, 0.5954], ["O", 0.7469, 0.5378, 0.5217], ["Al", 0.3403, 0.044, 0.6924], ["O", 0.1933, 0.8984, 0.2845], ["O", 0.7061, 0.117, 0.9033], ["O", 0.1324, 0.3456, 0.2199], ["Ta", 0.5778, 0.3435, 0.3516], ["O", 0.2488, 0.0147, 0.8741], ["Ta", 0.7757, 0.2721, 0.8687], ["O", 0.176, 0.1767, 0.5829], ["O", 0.2631, 0.6008, 0.6413], ["O", 0.7718, 0.7149, 0.6029], ["Al", 0.4483, 0.6053, 0.8609], ["Ta", 0.9861, 0.3026, 0.7419], ["Ta", 0.3927, 0.784, 0.7779], ["O", 0.3013, 0.3825, 0.637], ["O", 0.0331, 0.5971, 0.4727], ["O", 0.8401, 0.0391, 0.5611], ["Ta", 0.7594, 0.9421, 0.7233], ["O", 0.5377, 0.4748, 0.3239], ["Ta", 0.4663, 0.0004, 0.57], ["Al", 0.5862, 0.3702, 0.6676], ["Ta", 0.7057, 0.8355, 0.584], ["Al", 0.8968, 0.3639, 0.3423], ["O", 0.22, 0.6374, 0.7942], ["O", 0.0652, 0.8021, 0.8028], ["O", 0.4392, 0.0888, 0.7485], ["O", 0.4173, 0.2066, 0.3044], ["O", 0.4891, 0.1583, 0.3932], ["Ta", 0.9712, 0.4112, 0.4508], ["O", 0.2297, 0.4319, 0.5416], ["O", 0.3936, 0.9644, 0.644], ["Al", 0.1185, 0.1089, 0.7384], ["O", 0.4529, 0.298, 0.8578], ["O", 0.4891, 0.5275, 0.8102], ["O", 0.9325, 0.5069, 0.8196], ["O", 0.7394, 0.7978, 0.5145], ["O", 0.1446, 0.689, 0.8861], ["O", 0.6266, 0.7007, 0.4234], ["O", 0.0483, 0.6786, 0.6373], ["O", 0.7642, 0.9241, 0.6536], ["O", 0.8243, 0.3111, 0.4064], ["Al", 0.0652, 0.7707, 0.4698], ["Ta", 0.8278, 0.1993, 0.5714], ["Al", 0.6016, 0.5802, 0.7579], ["Al", 0.918, 0.5485, 0.6788], ["O", 0.8158, 0.6752, 0.8548], ["O", 0.4143, 0.5452, 0.2354], ["O", 0.018, 0.189, 0.3558], ["O", 0.6643, 0.3054, 0.7128], ["O", 0.4088, 0.6372, 0.348], ["O", 0.5297, 0.6789, 0.6138], ["Al", 0.904, 0.8862, 0.4845], ["O", 0.2782, 0.3584, 0.4034], ["O", 0.2839, 0.8205, 0.5675], ["O", 0.2491, 0.8081, 0.7132], ["O", 0.0917, 0.3759, 0.8007], ["O", 0.8005, 0.149, 0.7107], ["Ta", 0.4172, 0.5662, 0.6642], ["Al", 0.7117, 0.5377, 0.5862], ["Ta", 0.6467, 0.1599, 0.7528], ["O", 0.8206, 0.2284, 0.7968], ["O", 0.6473, 0.4476, 0.4155], ["O", 0.2394, 0.2097, 0.4804], ["Al", 0.4835, 0.7169, 0.4067], ["Al", 0.3618, 0.2551, 0.6063], ["Ta", 0.377, 0.1265, 0.8225], ["O", 0.5595, 0.8962, 0.5697], ["O", 0.9297, 0.6635, 0.7287], ["O", 0.9617, 0.9436, 0.892], ["O", 0.4071, 0.2123, 0.666], ["O", 0.8624, 0.3021, 0.5121], ["Al", 0.4172, 0.5232, 0.3007], ["O", 0.9484, 0.0342, 0.4503], ["O", 0.939, 0.3072, 0.2883], ["O", 0.7001, 0.5112, 0.7881], ["O", 0.5935, 0.1907, 0.821], ["O", 0.0689, 0.4773, 0.3785], ["O", 0.0691, 0.913, 0.5126], ["O", 0.5869, 0.9505, 0.7479], ["O", 0.9364, 0.0199, 0.7545], ["O", 0.7454, 0.3825, 0.324], ["Al", 0.2404, 0.4914, 0.3734], ["O", 0.2356, 0.4111, 0.3124], ["O", 0.4944, 0.8824, 0.4087], ["O", 0.5568, 0.5767, 0.9031], ["O", 0.1544, 0.9822, 0.7062], ["O", 0.1082, 0.2506, 0.7106], ["O", 0.7678, 0.4783, 0.6405], ["Ta", 0.4246, 0.9936, 0.4313], ["Al", 0.202, 0.087, 0.5308], ["O", 0.1732, 0.0624, 0.3756], ["O", 0.2315, 0.8803, 0.4404], ["Ta", 0.2384, 0.7542, 0.6364], ["O", 0.4858, 0.7638, 0.8327], ["O", 0.2736, 0.5176, 0.8844], ["Al", 0.0754, 0.2699, 0.2894], ["O", 0.9853, 0.4468, 0.7061], ["O", 0.5386, 0.4963, 0.6981], ["Al", 0.8903, 0.635, 0.7989], ["O", 0.4946, 0.4974, 0.4935], ["O", 0.3583, 0.1144, 0.5634], ["O", 0.7111, 0.3969, 0.8943], ["O", 0.3496, 0.913, 0.8158], ["O", 0.3253, 0.5856, 0.4401], ["O", 0.699, 0.7611, 0.7466], ["O", 0.5374, 0.4017, 0.6016], ["O", 0.8946, 0.7418, 0.4488], ["Ta", 0.0913, 0.5171, 0.8512], ["Ta", 0.6848, 0.5915, 0.462], ["Ta", 0.3052, 0.4216, 0.4791], ["O", 0.2494, 0.1545, 0.7844], ["Al", 0.0983, 0.8141, 0.7363], ["O", 0.0803, 0.3232, 0.4568], ["Al", 0.1903, 0.8416, 0.8527], ["H", 0.4929, 0.5797, 0.2126], ["H", 0.2029, 0.8517, 0.255], ["H", 0.0802, 0.3927, 0.2116], ["H", 0.2336, 0.418, 0.2188], ["H", 0.9237, 0.0061, 0.8935], ["H", 0.8593, 0.7638, 0.874], ["H", 0.0628, 0.0014, 0.8871], ["H", 0.2518, 0.4447, 0.9095]]}, "definitions": "The barrier for holes is the channel's valence edge less the insulator's, and that for electrons is the insulator's conduction edge less the channel's. By our own rule, the glass's valence edge passes over one filled level for every 20 anions, which in oxides usually puts it 0.2 to 0.7 eV under the highest, and with nitrogen can put it further. Its conduction edge passes over up to as many empty levels that are spread over fewer than ten atoms.", "run_times": ["r²SCAN and HSE06 on the channel in our DFT code, 2 runs (3 to 12 atoms): 22 to 28 s each on 16 vCPUs (AMD EPYC, Intel Xeon).", "melt, quench and vibrations of the glass with PET-MAD, 6 runs (108 atoms): 1,697 to 1,790 s each on 4 vCPUs (AMD EPYC).", "r²SCAN relaxation of the glass in our DFT code, 6 runs (108 atoms): 125 to 575 s each on 16 vCPUs (AMD EPYC).", "levels of the glass in our DFT code, once with HSE06 and twice with dielectric-dependent PBE0, 6 runs (108 atoms): 189 to 618 s each on 16 vCPUs (AMD EPYC, Intel Xeon).", "melt and quench of the film with PET-MAD, 16 runs (132 atoms): 754 to 1,590 s each on 4 vCPUs (Intel Xeon).", "relaxation of the sheet on the film with PET-MAD and D3, 16 runs (168 atoms): 321 to 772 s each on 4 vCPUs (AMD EPYC).", "r²SCAN+rVV10 relaxation of the stack in our DFT code, 16 runs (168 atoms): 78 to 304 s each on 16 vCPUs (AMD EPYC, Intel Xeon)."]}